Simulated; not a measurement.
{"formula": "Sc6Ru5Si", "space_group": "Cmmm", "property": "relaxed structure and formation energy", "method": {"name": "r²SCAN", "program": "dft", "known_error": "On alloys and other crystals with few anions or none in our tests, it missed measured formation enthalpies by 0.05 eV per atom and volumes by 1.5% on average. Its competing phases and elements may have used any of our builds. Put on one zero, their energies agreed within 0.13 meV per atom in nine of ten, but about one magnetic run in fifty ended in another state."}, "notes": ["A learned potential took the relaxation's first steps, and DFT finished it. No distortion of lower symmetry was looked for, except any that an order of spins or orbitals brings, so the crystal may be unstable against one.", "The hull is built from a list of measured and predicted phases of these elements, in the same method. Most of those were relaxed by a learned potential and then loosely by DFT, which in a few left the potential's cell as it was.", "In our tests the cohesive energies of 22 transition metals missed by 0.4 eV per atom on average, and a compound carries its elements' errors in proportion.", "The states at the Fermi level are averaged over about 0.1 eV.", "A label such as Sc1 counts that element's sites, in the structure's order.", "The formation energy is relative to hcp Sc (ferromagnetic in r²SCAN, unlike the real metal; the moments lower that metal by about 40 meV per Sc atom), hcp Ru and diamond Si.", "Our list of phases has no other structure of this formula, so none was compared."], "structure": {"cell": {"a": 4.504, "b": 13.566, "c": 6.463}, "sites": [["Sc", "4k", 0, 0, 0.2397], ["Sc", "8n", 0, 0.3298, 0.246], ["Ru", "2b", 0.5, 0, 0], ["Ru", "4i", 0, 0.1661, 0], ["Ru", "4j", 0, 0.1631, 0.5], ["Si", "2c", 0.5, 0, 0.5]], "relaxed_in": "r²SCAN", "before_relaxation": {"source": "a calculated one from the Alexandria database", "space_group": "Cmmm", "cell": {"a": 4.519, "b": 13.586, "c": 6.513}, "sites": [["Sc", "4k", 0, 0, 0.2403], ["Sc", "8n", 0, 0.3301, 0.2464], ["Ru", "2b", 0.5, 0, 0], ["Ru", "4i", 0, 0.1662, 0], ["Ru", "4j", 0, 0.1628, 0.5], ["Si", "2c", 0.5, 0, 0.5]]}}, "values": {"formation_energy_eV_per_atom": -0.634, "energy_above_hull_meV_per_atom": 32, "cohesive_energy_eV_per_atom": 5.66, "band_gap_eV": 0.0, "states_at_fermi_level_per_eV_per_atom": 0.49, "unenhanced_sommerfeld_coefficient_mJ_per_K2_per_mol_of_atoms": 1.14, "density_g_per_cm3": 6.75, "volume_Å3_per_atom": 16.45, "magnetic_order": "none", "dimensions_of_bonding": 3, "is_polar": false, "nearest_neighbours_Å": {"Sc–Ru": 2.73, "Sc–Si": 2.81}, "neighbours": {"Sc1": "6 Ru (4 at 2.73 and 2 at 2.78 Å), 2 Si at 2.81 Å and 6 Sc (1 at 3.10, 4 at 3.23 and 1 at 3.37 Å)", "Sc2": "7 Ru at 2.73 to 2.80 Å, 1 Si at 2.83 Å and 6 Sc at 3.12 to 3.28 Å", "Ru1": "8 Sc (4 at 2.73 and 4 at 2.80 Å), 4 Ru at 3.19 Å and 2 Si at 3.23 Å", "Ru2": "8 Sc (4 at 2.73 and 4 at 2.76 Å) and 6 Ru (2 at 3.19, 2 at 3.20 and 2 at 3.23 Å)", "Ru3": "8 Sc (2 at 2.78 and 6 at 2.79 Å), 2 Si at 3.16 Å and 4 Ru (2 at 3.23 and 2 at 3.26 Å)", "Si": "8 Sc (4 at 2.81 and 4 at 2.83 Å) and 6 Ru (4 at 3.16 and 2 at 3.23 Å)"}, "lowest_mixture_of_other_formulas": [{"formula": "Sc5Ru4", "space_group": "I4/mmm", "share_of_atoms": 0.75, "formation_energy_eV_per_atom": -0.565, "structure_is_from": "our own calculations"}, {"formula": "ScRuSi", "space_group": "P-62m", "share_of_atoms": 0.25, "formation_energy_eV_per_atom": -0.969, "structure_is_from": "the Materials Project"}], "energy_above_that_mixture_meV_per_atom": 32}, "notes_on_the_results": {"notes": ["The relaxed crystal is itself among the listed phases, one from Alexandria.", "No lower state came from starting with parallel or opposed spins."]}, "run_times": {"relaxation_and_ground_state": ["The learned potential PET-MAD, first guess at the structure, which DFT may not use (12 atoms): 10 s on 4 vCPUs (AMD EPYC).", "r²SCAN single point, 9 runs (12 atoms): from 7 s (160 k-points, light settings) to 31 s (160 k-points, spin-polarised, light settings) on 4 vCPUs (AMD EPYC), summing to 3.0 min.", "r²SCAN single point, 3 runs (24 atoms, spin-polarised, light settings): from 18 s (80 k-points) to 40 s (96 k-points) on 16 vCPUs (AMD EPYC), summing to 83 s.", "r²SCAN relaxation, 2 runs (12 atoms): 13 s (192 k-points, 5 steps) and 18 s (432 k-points, 4 steps) on 16 vCPUs (AMD EPYC).", "r²SCAN single point with band energies (12 atoms, 216 k-points, bands at 214 k-points): 14 s on 16 vCPUs (AMD EPYC).", "Together these used 47 vCPU-minutes."]}}